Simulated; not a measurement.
{"formula": "CsV3O6(SeO3)2", "space_group": "P6_3", "property": "band gap", "method": {"name": "HSE06, without phonons or spin–orbit coupling, but for the values that name the coupling", "program": "dft"}, "structure": {"cell": {"a": 7.124, "c": 11.732}, "sites": [["Cs", "2b", "1/3", "2/3", -0.0063], ["V", "6c", 0.1225, 0.3331, 0.3115], ["Se", "2a", 0, 0, 0.0942], ["Se", "2b", "1/3", "2/3", 0.5323], ["O", "6c", 0.0819, 0.5377, 0.2856], ["O", "6c", 0.1164, 0.8663, 0.1572], ["O", "6c", 0.121, 0.8704, 0.8426], ["O", "6c", 0.1995, 0.7834, 0.471]], "relaxed_in": "r²SCAN", "starting_structure": "a measured one from the Crystallography Open Database"}, "values": {"band_gap_eV": 4.03, "gap_type": "indirect", "valence_top_at": "H", "conduction_bottom_at": "A", "least_direct_gap_eV": 4.08, "least_direct_gap_at": "M", "band_gap_with_spin_orbit_eV": 4.01}, "ground_state": {"method": "r²SCAN", "program": "dft", "energy_above_hull_meV_per_atom": 0, "band_gap_eV": 2.82, "magnetic_order": "none"}, "notes_on_the_results": {"notes": ["The gap with spin–orbit coupling is HSE06's, less the 0.02 eV that the coupling takes from the gap in r²SCAN on this structure."], "on_the_method": {"known_error": "In our tests on 35 oxides of early transition metals to which it gave over 4 eV, HSE06's gap was always wider than the measured one, mostly an edge of absorption, by 1.0 eV on average."}}, "run_times": {"this_property": ["HSE06 single point with band energies (36 atoms, 32 k-points, bands at 2 k-points): 76 s on 16 vCPUs (AMD EPYC).", "r²SCAN+SOC single point with band energies (36 atoms, 32 k-points, with a search for the band edges over many further k-points): 2.0 min on 16 vCPUs (AMD EPYC).", "Together these used 52 vCPU-minutes.", "Of these, the runs added for a study of the band edges with spin–orbit coupling (methods run: r²SCAN+SOC) used 31 vCPU-minutes.", "A calculation may also rest on runs that weren't added for it."]}}